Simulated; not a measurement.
{"series": "Capture at the levels of O_N–Sc_Al in wurtzite AlN", "what_changes": "the charge", "about": "These values are gathered from the members' own records, and the series may have further members that aren't given here. A pair of members is compared in the methods that have both. The methods disagree on it if two put it in opposite orders, each by more than any stated margin, and it's otherwise too close to tell if one is within that margin. Signs are counted likewise. A percentage is null where the mean size is within the margin. Agreement between methods doesn't show that they're right.", "quantities": [{"quantity": "the level above the valence band, in eV", "methods_and_checks": ["DFT, in supercells of 120 to 224 sites, with the screened hybrid HSE06, r²SCAN with 1/ε∞ of exact exchange (DD-r²SCAN), the middle-range hybrid HISS and plain r²SCAN. Each has its own band edges and its own curves, along the line between the two charges' minima. A small v is a vacancy. HSE06's levels passed their lab check, missing 55 measured ones, mostly in Si, Ge and GaN, by 0.13 eV on average (10% of the gap), while HISS's and r²SCAN's failed it. HSE06's differences within a host missed by 0.14 eV, nearly their own mean size, its only three in oxides were about 0.4 eV too shallow, and no gate oxide or silicon nitride was checked."], "members": [{"member": "(+1/0)", "note": "Its own record has further notes.", "HSE06": 4.81, "DD-r²SCAN": 5.29, "HISS": 5.33, "r²SCAN": 4.2}, {"member": "(0/-1)", "note": "Its own record has further notes.", "HSE06": 5.17, "DD-r²SCAN": 5.83, "HISS": 5.79, "r²SCAN": 4.72}], "agreement": {"margin": 0.03, "all methods": {"on_each_member's_sign": {"agree": 2, "disagree": 0}, "on_each_pair's_order": {"disagree": 0}}, "DD-r²SCAN against HSE06": {"on_each_member's_sign": {"agree": 2, "disagree": 0}, "on_each_pair's_order": {"disagree": 0}, "mean_difference": 0.57, "mean_absolute_difference_as_percent_of_the_mean_size": 11.4, "mean_absolute_difference_in_changes_between_members_as_percent_of_their_mean_size": 50.0}, "HISS against HSE06": {"on_each_member's_sign": {"agree": 2, "disagree": 0}, "on_each_pair's_order": {"disagree": 0}, "mean_difference": 0.57, "mean_absolute_difference_as_percent_of_the_mean_size": 11.4, "mean_absolute_difference_in_changes_between_members_as_percent_of_their_mean_size": 27.8}, "r²SCAN against HSE06": {"on_each_member's_sign": {"agree": 2, "disagree": 0}, "on_each_pair's_order": {"disagree": 0}, "mean_difference": -0.53, "mean_absolute_difference_as_percent_of_the_mean_size": 10.6, "mean_absolute_difference_in_changes_between_members_as_percent_of_their_mean_size": 44.4}}}, {"quantity": "the mean of the two charges' relaxation energies, in eV", "methods_and_checks": ["DFT, in supercells of 120 to 224 sites, with the screened hybrid HSE06, r²SCAN with 1/ε∞ of exact exchange (DD-r²SCAN), the middle-range hybrid HISS and plain r²SCAN. Each has its own band edges and its own curves, along the line between the two charges' minima. A small v is a vacancy. These missed their lab check: 20 in HSE06, mostly in GaN, were too large by 0.17 eV on average (53% of their mean), as an offset and not a factor, though changes within a host were good to 28%."], "members": [{"member": "(+1/0)", "note": "Its own record has further notes.", "HSE06": 1.06, "DD-r²SCAN": 1.16, "HISS": 1.13, "r²SCAN": 1.07}, {"member": "(0/-1)", "note": "Its own record has further notes.", "HSE06": 1.45, "DD-r²SCAN": 1.51, "HISS": 1.56, "r²SCAN": 1.37}], "agreement": {"margin": 0.03, "all methods": {"on_each_member's_sign": {"agree": 2, "disagree": 0}, "on_each_pair's_order": {"disagree": 0}}, "DD-r²SCAN against HSE06": {"on_each_member's_sign": {"agree": 2, "disagree": 0}, "on_each_pair's_order": {"disagree": 0}, "mean_difference": 0.08, "mean_absolute_difference_as_percent_of_the_mean_size": 6.4, "mean_absolute_difference_in_changes_between_members_as_percent_of_their_mean_size": 10.3}, "HISS against HSE06": {"on_each_member's_sign": {"agree": 2, "disagree": 0}, "on_each_pair's_order": {"disagree": 0}, "mean_difference": 0.09, "mean_absolute_difference_as_percent_of_the_mean_size": 7.2, "mean_absolute_difference_in_changes_between_members_as_percent_of_their_mean_size": 10.3}, "r²SCAN against HSE06": {"on_each_member's_sign": {"agree": 2, "disagree": 0}, "on_each_pair's_order": {"disagree": 0}, "mean_difference": -0.035, "mean_absolute_difference_as_percent_of_the_mean_size": 3.6, "mean_absolute_difference_in_changes_between_members_as_percent_of_their_mean_size": 23.1}}}, {"quantity": "the classical barrier to capturing an electron, in eV, where the level is in the gap and the curves give one under 2.5", "methods_and_checks": ["DFT, in supercells of 120 to 224 sites, with the screened hybrid HSE06, r²SCAN with 1/ε∞ of exact exchange (DD-r²SCAN), the middle-range hybrid HISS and plain r²SCAN. Each has its own band edges and its own curves, along the line between the two charges' minima. A small v is a vacancy. These missed their lab check: half of 16 in HSE06 were 0.12 to 2.3 eV where the measured activation energy is under 0.09, so a high one doesn't show that the real capture is slow."], "members": [{"member": "(+1/0)", "note": "Its own record has further notes. HSE06's, DD-r²SCAN's, HISS's and r²SCAN's rest on an extended curve.", "HSE06": 0.01, "DD-r²SCAN": 0.05, "HISS": 0.02, "r²SCAN": 0.02}, {"member": "(0/-1)", "note": "Its own record has further notes."}]}]}